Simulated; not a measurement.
{"formula": "CrRhP", "space_group": "Pnma", "property": "orbital make-up of the electronic states", "method": {"name": "r²SCAN, with Löwdin's projections of the states", "program": "our DFT code", "known_error": "In our tests on 61 crystals, our DFT code and VASP agreed within 0.05 eV on a centre and 1 point on a share nine times in ten, but another choice of orbitals often changes a share by 10 to 60% of itself, and typically moves a centre by 0.1 eV, or by 0.3 for an early metal's d and 0.7 for a metal's p."}, "notes": ["Our DFT code projects the states on free atoms' orbitals, made orthogonal by Löwdin's method, and our own script averages over energy, so counts and shares are approximate.", "A shell's centre is the mean energy of the middle 80% of its filled states, over all its element's atoms, and its marks are the means around their 10% and 90% points. Its count includes its share of the bonds, so a formally empty shell has one too.", "Energies are from the Fermi level, and states are counted down to −12 eV, or −17 for Cr 3d and P 3p. A shell may have gaps between its marks, so its centre is a mean and needn't be a level. Weight in a distant band can pull a mark far out, and the centre too.", "Densities of states are of both spins, and are converged to about 5%, except beside narrow peaks and in dips. Those at the Fermi level are averaged over about 0.1 eV, so beside a steep edge they take in its tail.", "The rest of the states lies in shells that aren't named, such as most elements' outer s, or in no orbital, as between the atoms. Most metals' empty p shells aren't projected on, so their neighbours' counts and shares take in part of that weight.", "The remaining notes are on the crystal's structure and ground state.", "r²SCAN can give a metal moments that are too large, or that the real one lacks, and can choose the wrong order.", "r²SCAN's large moments on Cr made several metals' volumes over 5% too large in our tests."], "caution": "The crystal's structure or ground state is in some doubt; see the notes after the results.", "values": {"filled_shells": {"Cr 3d": {"electrons_per_atom": 5.0, "centre_eV": -2.33, "lower_mark_eV": -5.4, "upper_mark_eV": -0.8}, "Rh 4d": {"electrons_per_atom": 8.2, "centre_eV": -3.83, "lower_mark_eV": -6.5, "upper_mark_eV": -1.5}, "P 3p": {"electrons_per_atom": 3.6, "centre_eV": -5.58, "lower_mark_eV": -7.4, "upper_mark_eV": -1.8}}, "states_at_the_fermi_level_per_eV_per_atom": 0.13, "mean_states_per_eV_per_atom_in_ranges_from_the_fermi_level": {"−1.5 to 0 eV": 0.56, "−0.3 to 0 eV": 0.16, "0 to 0.3 eV": 0.51, "0 to 1.5 eV": 0.58}, "shares_at_the_fermi_level_percent": {"Cr 3d": 44, "Rh 4d": 35, "P 3p": 16, "the rest": 5}, "states_at_the_fermi_level_per_eV_per_atom_of_its_element": {"Cr 3d": 0.17, "Rh 4d": 0.14, "P 3p": 0.064}}, "structure": {"cell": {"a": 6.184, "b": 3.674, "c": 7.107}, "sites": [["Cr", "4c", 0.0239, 0.25, 0.1612], ["Rh", "4c", 0.1516, 0.25, 0.5701], ["P", "4c", 0.2687, 0.25, 0.8747]], "relaxed_in": "r²SCAN", "starting_structure": "a calculated one from the Open Quantum Materials Database"}, "ground_state": {"method": "r²SCAN", "program": "our DFT code", "energy_above_hull_meV_per_atom": 0, "magnetic_order": "antiferromagnetic"}, "notes_on_the_results": {"notes": ["Within 1.5 eV of the Fermi level the density of states, per eV and atom and averaged over about 0.1 eV, is highest (1.01) at the lower end of that range. Within 1.5 eV of the Fermi level it is lowest (0.11) at −0.10 eV.", "The remaining notes are on the crystal's structure and ground state.", "In its magnetic order, a distortion shifts atoms by up to 0.03 Å, which is averaged out in the structure that is given.", "The ground state's bands, in r²SCAN, touch or overlap only slightly, and that functional can close a real gap."]}, "run_times": {"this_property": ["Our DFT code, r²SCAN single point with density of states (24 atoms, 160 k-points, 882-point k-mesh for the density of states, spin-polarised): 2.5 min on 16 vCPUs (AMD EPYC)."]}}